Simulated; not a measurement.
{"formula": "Ce2UN3", "space_group": "Immm", "property": "relaxed structure and formation energy", "method": {"name": "r²SCAN", "program": "dft", "known_error": "On compounds of Pa to Cm in our tests, with or without rVV10, it missed over 50 measured formation enthalpies by 0.07 to 0.08 eV per atom and 147 volumes by 2.2% on average. Its competing phases and elements may have used any of our builds. Put on one zero, their energies agreed within 0.13 meV per atom in nine of ten, but about one magnetic run in fifty ended in another state."}, "notes": ["A learned potential took the relaxation's first steps, and DFT finished it. No distortion of lower symmetry was looked for, except any that an order of spins or orbitals brings, so the crystal may be unstable against one.", "The values with spin–orbit coupling rest on a further run, with no atom moved and the spins started along c. All the others leave it out. With Pa to Cm we haven't tested the coupling's effect on the formation energy against measurement, and it can differ much between functionals and between programs.", "The hull is built from a list of measured and predicted phases of these elements, in the same method. Most of those were relaxed by a learned potential and then loosely by DFT, which in a few left the potential's cell as it was.", "In our tests the cohesive energies of Th to Cm missed by up to 1 eV per atom.", "The states at the Fermi level are averaged over about 0.1 eV.", "A label such as N1 counts that element's sites, in the structure's order.", "The formation energy is relative to fcc Ce, α-U and N₂ molecules.", "Our list of phases has no other structure of this formula, so none was compared.", "r²SCAN leaves the 4f electron of trivalent Ce at the Fermi level, which can make an insulator a metal. A partly filled 4f shell has several states in r²SCAN, and a calculation can end in one that is up to 0.1 eV per atom above the lowest.", "A partly filled 5f shell has several states in r²SCAN, and a calculation can end in one that is up to 0.1 eV per atom above the lowest, with another gap and another ranking of the magnetic orders. In our tests, r²SCAN's volumes for metals with moments on uranium ran from 4% too small to 7% too large. In our tests against measurement, r²SCAN bound U₂N₃ too strongly, by 0.12 to 0.15 eV per atom, though it had UN's formation energy right.", "The moments on uranium are the spins alone, without the orbital moment, which opposes the spin and is usually as large or larger. The real moments on uranium, and their order, may be quite different, and in many such metals they vanish.", "Uranium has no stable isotope, so this crystal is radioactive.", "DFT can miss strong correlation in the 5f bands of uranium, so the real states at the Fermi level may be quite different.", "r²SCAN can give a metal moments that are too large, or that the real one lacks, and can choose the wrong order.", "The moment on Ce is the spin alone, without the orbital moment, which opposes the spin and is usually larger."], "values": {"formation_energy_eV_per_atom": -1.648, "energy_above_hull_meV_per_atom": 10, "cohesive_energy_eV_per_atom": 6.28, "band_gap_eV": 0.0, "states_at_fermi_level_per_eV_per_atom": 0.63, "unenhanced_sommerfeld_coefficient_mJ_per_K2_per_mol_of_atoms": 1.48, "density_g_per_cm3": 9.87, "volume_Å3_per_atom": 15.72, "magnetic_order": "antiferromagnetic", "kind_of_order_is_decided_in_this_method": true, "net_moment_μB_per_formula_unit": 0.0, "formation_energy_with_spin_orbit_eV_per_atom": -1.672, "band_gap_with_spin_orbit_eV": 0.0, "states_at_fermi_level_with_spin_orbit_per_eV_per_atom": 0.63, "dimensions_of_bonding": 3, "is_polar": false, "nearest_neighbours_Å": {"U–N": 2.35, "Ce–N": 2.51}, "neighbours": {"Ce": "6 N (2 at 2.51, 2 at 2.53 and 2 at 2.65 Å), 7 Ce (2 at 3.52, 4 at 3.53 and 1 at 3.58 Å) and 5 U (1 at 3.53 and 4 at 3.55 Å) [CeN₆ octahedron, angles 83 to 94°]", "U": "6 N (4 at 2.35 and 2 at 2.52 Å), 2 U at 3.52 Å and 10 Ce (2 at 3.53 and 8 at 3.55 Å) [UN₆ octahedron, angles 83 to 97°]", "N1": "4 Ce at 2.51 Å and 2 U at 2.52 Å", "N2": "2 U at 2.35 Å and 4 Ce (2 at 2.53 and 2 at 2.65 Å)"}, "lowest_mixture_of_other_formulas": [{"formula": "Ce5UN6", "space_group": "C2/m", "share_of_atoms": 0.8, "formation_energy_eV_per_atom": -1.694, "structure_is_from": "Alexandria"}, {"formula": "UN", "space_group": "R-3m", "share_of_atoms": 0.2, "formation_energy_eV_per_atom": -1.516, "structure_is_from": "the Materials Project"}], "energy_above_that_mixture_meV_per_atom": 10}, "structure": {"cell": {"a": 3.52, "b": 5.031, "c": 10.651}, "sites": [["Ce", "4i", 0, 0, 0.3318], ["U", "2a", 0, 0, 0], ["N", "2d", 0.5, 0, 0.5], ["N", "4j", 0.5, 0, 0.1461]], "relaxed_in": "r²SCAN", "before_relaxation": {"source": "a calculated one from the Alexandria database", "space_group": "Immm", "cell": {"a": 3.506, "b": 4.986, "c": 10.523}, "sites": [["Ce", "4i", 0, 0, 0.3315], ["U", "2a", 0, 0, 0], ["N", "2d", 0.5, 0, 0.5], ["N", "4j", 0.5, 0, 0.1451]]}}, "notes_on_the_results": {"notes": ["Through its 6 N, Ce shares edges with 7 Ce and 5 U, and corners with 4 Ce (Ce–N–Ce 169 to 180°) and 2 U. Through its 6 N, U shares edges with 10 Ce and 2 U, and corners with 4 Ce and 2 U (U–N–U 180°).", "The relaxed crystal is itself among the listed phases, one from Alexandria."]}, "run_times": {"relaxation_and_ground_state": ["The learned potential PET-OMat, first guess at the structure, which DFT may not use (6 atoms): 10 s on 4 vCPUs (Intel Xeon).", "r²SCAN single point (6 atoms, 120 k-points, spin-polarised): 53 s on 4 vCPUs (Intel Xeon).", "r²SCAN relaxation, 2 runs (spin-polarised): 63 s (12 atoms, 216 k-points, 6 steps) and 87 s (6 atoms, 432 k-points, 7 steps) on 16 vCPUs.", "r²SCAN single point, 10 runs: from 14 s (6 atoms, 320 k-points, light settings) to 49 s (6 atoms, 960 k-points, spin-polarised) on 4 vCPUs (Intel Xeon), summing to 4.0 min.", "r²SCAN single point, 7 runs (12 atoms, spin-polarised): from 5 s (240 k-points, light settings) to 24 s (480 k-points) on 16 vCPUs, summing to 1.8 min.", "r²SCAN single point with band energies (12 atoms, 480 k-points, bands at 240 k-points, spin-polarised): 39 s on 16 vCPUs (Intel Xeon).", "r²SCAN single point with density of states (12 atoms, 96 k-points, 768-point k-mesh for the density of states, spin-polarised): 10 s on 16 vCPUs (AMD EPYC).", "r²SCAN+SOC single point with density of states (12 atoms, 96 k-points, 768-point k-mesh for the density of states): 26 s on 16 vCPUs (AMD EPYC).", "Together these used 1.8 vCPU-hours."]}}